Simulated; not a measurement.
{"material": "amorphous Hf₅₆Sc₄₄ oxynitride with 6% N", "family": "amorphous high-κ oxides", "design": {"base": "Hf", "second": "Sc", "second_percent": 44, "third": null, "third_percent": 0, "fourth": null, "fourth_percent": 0, "nitrogen": 6}, "nominal_atomic_percent": {"Hf": 20.53, "N": 3.8, "O": 59.54, "Sc": 16.13}, "method": "One cell of this glass, which learned potentials quenched from the melt and DFT then relaxed. One cell's values scatter about the glass's. Springs kept the hot anions from pairing. So fast a quench leaves more disorder than a real glass has, and the composition may really crystallise or unmix. VASP then calculated the cells in r²SCAN+rVV10 at one k-point, without spin. A cell counts as relaxed if no force is over 0.15 eV/Å. A learned potential proposes how the ions follow a strain or a field, and directions in which it slides are pinned. That can leave one cell's modulus a fifth too high. The moduli are Voigt's averages, an upper bound. Neighbours are counted within 1.32 times the cation's usual distance to its three nearest anions, and their means are over the cations. The mean bond length averages each kind of bond's median. The formation energy is from the elements' crystals and molecules, whose runs had their own cutoff and k-meshes, with no correction. The electrons' responses are plain r²SCAN's. The spectrum is of independent electrons on a finer mesh, with the empty bands raised by HSE06's shift. Tauc's line is fitted where α is 30,000 to 200,000 per cm, and no gap is given where it ends well below the cells' lowest transitions. The index is at 633 nm, from ε∞ in a finite field, with that spectrum's dispersion.", "check_against_measurements": {"summary": "Against measurements on dense films and bulk glasses of oxides and oxynitrides, this method's mean error, and its root-mean-square error in a change, were: density 1% low and 5% (45 cases); Young's modulus 18% low and 21% (29 cases); index 1% high and 3% (34 cases); dielectric constant κ 3% low and 37% (76 cases); Tauc gap 13% low and 23% (31 cases, and 1 with no value). Over amorphous materials of all sorts, they were 1% high and 2% for 50 bond lengths, and 1% high and 13% for 53 coordination numbers. No formation energy or thermal conductivity was compared.", "properties": {"density": {"bar": "met", "least_change_taken_as_resolved": "12%"}, "Young's modulus": {"bar": "missed, with an error in a change of 21% (23% among films), against a bar of 11% and 64% for predicting no change", "least_change_taken_as_resolved": "26%"}, "refractive index": {"bar": "missed, with an error in a change of 4.1% among films, against a bar of 3.5% and 19% for predicting no change", "least_change_taken_as_resolved": "7%"}, "dielectric constant κ": {"bar": "missed, with an error in a change of 37% (45% among films), against a bar of 15% and 90% for predicting no change", "least_change_taken_as_resolved": "57%"}, "Tauc gap": {"bar": "missed, with an error in a change of 23%, against a bar of 9% and 39% for predicting no change", "least_change_taken_as_resolved": "26%"}, "mean bond length": {"bar": "missed, with an error in a change of 2.7% among films, against a bar of 2% and 22% for predicting no change", "least_change_taken_as_resolved": "4%"}, "mean coordination number": {"bar": "missed, with an error in a change of 13% (15% among films), against a bar of 10% and 69% for predicting no change", "least_change_taken_as_resolved": "17%"}}}, "atoms_in_the_cell": {"Hf": 21, "N": 4, "O": 60, "Sc": 16}, "density_g_per_cm3": 7.418, "youngs_modulus_gpa": 165.268, "mean_coordination": 6.27, "mean_bond_length_angstrom": 2.12, "formation_energy_ev_per_atom": -3.628, "static_dielectric_constant": 20.954, "refractive_index": 2.151, "tauc_gap_ev": 4.449, "bulk_modulus_gpa": 131.268, "shear_modulus_gpa": 64.049, "electronic_dielectric_constant": 4.462, "hse06_gap_between_levels_at_gamma_ev": 4.514, "failures": [], "structure_from_the_learned_potential": {"cubic_cell_side_angstrom": 10.716, "positions_angstrom": {"Hf": [[3.594, 3.568, 5.121], [3.427, 0.551, 3.303], [1.255, 2.836, 2.584], [5.663, 0.044, 7.086], [3.14, 1.622, 7.825], [7.936, 2.841, 1.167], [8.756, 10.472, 6.431], [4.138, 6.908, 5.087], [9.086, 3.496, 4.878], [6.451, 1.844, 4.008], [10.261, 5.56, 1.897], [5.027, 2.773, 10.241], [7.01, 5.632, 3.567], [1.052, 5.471, 4.57], [4.573, 7.66, 1.401], [2.862, 10.558, 0.318], [4.359, 4.588, 2.159], [10.623, 3.065, 7.738], [0.838, 0.979, 5.227], [0.594, 10.331, 8.701], [2.147, 4.617, 10.423]], "N": [[10.505, 4.2, 3.473], [5.0, 9.016, 5.746], [1.959, 0.909, 1.8], [2.737, 5.317, 5.908]], "O": [[2.128, 0.88, 9.424], [0.788, 3.952, 1.067], [8.629, 6.686, 2.833], [2.481, 7.847, 5.749], [3.783, 7.262, 3.213], [7.679, 3.585, 3.243], [5.001, 4.916, 4.211], [5.422, 0.127, 3.427], [6.254, 7.099, 4.68], [10.586, 6.533, 8.328], [10.569, 1.471, 3.391], [7.535, 0.933, 7.725], [8.185, 5.287, 5.275], [0.59, 6.19, 0.245], [5.781, 4.257, 8.996], [3.472, 5.91, 0.847], [5.855, 6.045, 1.956], [9.77, 1.776, 6.014], [7.255, 2.784, 5.637], [8.85, 7.222, 10.692], [6.409, 8.694, 2.237], [7.158, 2.185, 10.127], [5.176, 1.658, 8.364], [6.454, 9.105, 8.017], [10.376, 9.999, 5.32], [8.872, 4.568, 0.724], [1.579, 0.206, 7.012], [4.079, 0.987, 6.016], [7.725, 9.885, 0.102], [0.541, 4.124, 9.219], [0.007, 6.912, 5.689], [8.805, 4.079, 8.025], [7.034, 0.222, 5.328], [3.244, 8.489, 10.523], [10.194, 1.348, 8.684], [5.91, 3.502, 1.22], [4.834, 3.547, 6.651], [3.387, 3.335, 0.829], [3.968, 10.067, 8.114], [2.193, 10.269, 4.445], [4.917, 6.763, 7.322], [3.959, 9.701, 1.867], [1.74, 2.656, 6.737], [5.792, 7.886, 10.328], [8.201, 8.649, 5.533], [0.559, 6.85, 3.166], [2.669, 6.174, 8.95], [7.325, 1.201, 2.307], [4.688, 0.82, 0.212], [9.641, 9.321, 2.544], [9.429, 1.462, 0.659], [2.52, 4.42, 3.307], [3.263, 3.401, 9.039], [2.264, 2.115, 4.282], [4.6, 2.505, 3.514], [1.566, 8.598, 8.237], [0.78, 9.673, 10.669], [9.311, 9.68, 8.301], [10.566, 4.392, 6.078], [7.89, 6.778, 8.007]], "Sc": [[6.66, 7.589, 6.645], [6.062, 10.553, 1.384], [1.564, 6.807, 7.223], [6.372, 9.224, 4.29], [10.032, 8.235, 4.264], [6.785, 3.047, 7.681], [4.196, 4.958, 7.92], [1.45, 7.695, 10.046], [4.524, 8.22, 8.851], [8.45, 0.709, 9.632], [9.318, 5.96, 6.832], [8.27, 8.295, 1.53], [10.557, 0.208, 1.727], [7.713, 8.263, 9.399], [9.545, 5.483, 9.658], [3.046, 9.634, 6.212]]}}, "structure_relaxed_by_dft": {"cubic_cell_side_angstrom": 10.707, "positions_angstrom": {"Hf": [[3.593, 3.533, 5.141], [3.432, 0.537, 3.325], [1.27, 2.831, 2.568], [5.655, 0.058, 7.063], [3.14, 1.611, 7.83], [7.92, 2.849, 1.166], [8.745, 10.468, 6.428], [4.142, 6.881, 5.082], [9.099, 3.474, 4.868], [6.441, 1.844, 4.0], [10.251, 5.562, 1.89], [5.016, 2.771, 10.242], [6.998, 5.61, 3.582], [1.063, 5.472, 4.56], [4.568, 7.653, 1.393], [2.848, 10.536, 0.331], [4.35, 4.598, 2.171], [10.63, 3.064, 7.724], [0.837, 0.967, 5.211], [0.6, 10.326, 8.695], [2.144, 4.615, 10.415]], "N": [[10.504, 4.208, 3.46], [4.982, 9.023, 5.722], [1.939, 0.888, 1.82], [2.758, 5.294, 5.934]], "O": [[2.135, 0.871, 9.426], [0.791, 3.97, 1.068], [8.614, 6.678, 2.832], [2.469, 7.817, 5.723], [3.775, 7.205, 3.199], [7.677, 3.568, 3.236], [5.015, 4.895, 4.214], [5.426, 0.126, 3.421], [6.247, 7.089, 4.69], [10.584, 6.54, 8.327], [10.532, 1.49, 3.397], [7.529, 0.948, 7.715], [8.189, 5.271, 5.266], [0.584, 6.191, 0.234], [5.77, 4.259, 8.999], [3.464, 5.905, 0.839], [5.856, 6.043, 1.961], [9.77, 1.769, 6.025], [7.263, 2.777, 5.627], [8.848, 7.22, 10.673], [6.395, 8.687, 2.232], [7.134, 2.185, 10.118], [5.168, 1.658, 8.358], [6.444, 9.108, 7.999], [10.363, 9.985, 5.314], [8.864, 4.564, 0.716], [1.58, 0.22, 7.006], [4.081, 1.027, 5.986], [7.725, 9.881, 0.105], [0.546, 4.134, 9.202], [0.004, 6.903, 5.69], [8.81, 4.083, 8.012], [7.035, 0.218, 5.318], [3.241, 8.476, 10.515], [10.196, 1.352, 8.678], [5.899, 3.503, 1.229], [4.875, 3.557, 6.644], [3.367, 3.332, 0.85], [3.963, 10.079, 8.094], [2.18, 10.248, 4.454], [4.902, 6.776, 7.318], [3.951, 9.684, 1.876], [1.76, 2.659, 6.726], [5.793, 7.905, 10.318], [8.194, 8.639, 5.53], [0.559, 6.849, 3.159], [2.666, 6.169, 8.942], [7.317, 1.198, 2.293], [4.673, 0.821, 0.223], [9.615, 9.31, 2.554], [9.42, 1.481, 0.653], [2.525, 4.404, 3.33], [3.264, 3.391, 9.038], [2.259, 2.101, 4.269], [4.59, 2.498, 3.499], [1.595, 8.599, 8.21], [0.777, 9.664, 10.654], [9.3, 9.681, 8.306], [10.567, 4.382, 6.064], [7.887, 6.778, 8.002]], "Sc": [[6.654, 7.581, 6.644], [6.067, 10.547, 1.368], [1.56, 6.788, 7.219], [6.37, 9.21, 4.279], [10.009, 8.226, 4.269], [6.781, 3.053, 7.672], [4.188, 4.958, 7.91], [1.441, 7.685, 10.025], [4.513, 8.224, 8.846], [8.449, 0.728, 9.624], [9.308, 5.954, 6.821], [8.252, 8.273, 1.53], [10.525, 0.211, 1.744], [7.717, 8.281, 9.385], [9.519, 5.481, 9.645], [3.018, 9.592, 6.218]]}}, "run_times": ["melt and quench on the learned potential PET-MAD-S 1.6 (with VASP's single points, to correct its pressure), 6 runs (98 to 101 atoms): 7,917 to 12,209 s each on 4 vCPUs (AMD EPYC).", "r²SCAN+rVV10 relaxation in VASP, 6 runs (98 to 101 atoms): 301 to 2,395 s each on 16 vCPUs (AMD EPYC, Intel Xeon).", "r²SCAN response to a field in VASP, 4 runs (98 to 101 atoms): 1,084 to 4,711 s each on 16 vCPUs (AMD EPYC, Intel Xeon).", "r²SCAN+rVV10 force constants in VASP, 4 runs (98 to 101 atoms): 775 to 926 s each on 16 vCPUs (AMD EPYC, Intel Xeon).", "r²SCAN+rVV10 elastic constants in VASP, 6 runs (98 to 101 atoms): 1,376 to 3,049 s each on 16 vCPUs (AMD EPYC, Intel Xeon).", "HSE06 levels in VASP, 4 runs (98 to 101 atoms): 189 to 453 s each on 16 vCPUs (AMD EPYC, Intel Xeon).", "r²SCAN optical spectrum in VASP, 4 runs (98 to 101 atoms): 625 to 1,850 s each on 16 vCPUs (AMD EPYC, Intel Xeon)."]}